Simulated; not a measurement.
{"step": "MoH2(EtCp)2* → MoH(EtCp)2* + H*", "covered_by": "H*, 16 in the cell, or 9.1 a nm²", "abbreviations": {"EtCp": "ethylcyclopentadienyl, C7H9"}, "face": "Mo(110)", "about": "Part of a network of reactions for the thermal atomic layer deposition of Mo on itself. The slab was cut from the crystal at rev-vdW-DF2's lattice (a = 3.149 Å), and is 6.7 Å thick, with its lowest 50% of atoms held. In rev-vdW-DF2's tests of this slab with Cl, CO and an adatom, a finer k-mesh than the energies' moved an energy of adsorption by up to 0.03 eV (1.5%), a wider cell (where the site was the same) by 0.02 eV (0.8%), and more held layers by 0.02 eV (0.9%), where the percentages are of those energies' mean size. ", "method": "Plane-wave PAW DFT in our DFT code. rev-vdW-DF2 made the structures and vibrations, from starts that learned potentials proposed, and r²SCAN+rVV10, optB88-vdW and RPBE are single points on those structures. optB88-vdW is close kin to rev-vdW-DF2, so their agreement shows little. RPBE has no dispersion, so it binds large fragments too weakly, to the slab and to each other. A star marks what is adsorbed. Energies are electronic, with no zero-point energy unless they say so. PET-MAD ran with D3 dispersion. The slab is Mo100, with its lowest 50 atoms held, in a cell of 1.75 nm² by 25 Å, with a dipole correction. Its k-mesh is 2×2 shifted for structures and 3×3 for energies, which are extrapolated from a Gaussian smearing of 0.2 eV. Each energy had a search for lower electronic states. rev-vdW-DF2's also tested for a magnet, and the other methods have spin only where it found one. In a bond or a structure the slab's atoms are marked (s) and the layer's (l), and z is from the slab's highest atom under the layer alone. Atoms count as bonded within 1.22 times the sum of their covalent radii plus 0.1 Å, and hollows of different stacking aren't told apart. Wavenumbers are with the slab held still, so by the reduced mass the stretch of a bond to one of its atoms is too low, by up to about half where that atom is much the lighter. The layer is held still too, so the stretch of a heavy atom's bond to one of its light atoms can be several times too low. The layer's copies are spectators, and whatever the equation names is added to them. Every structure has that same count, which stay whole on the slab but are arranged anew, and its energy is taken against the layer alone, as its own search arranged it, which needn't be the lowest way. What is added can squeeze the spectators into the rest of a small cell, which can cost more than on a wide face at this coverage. Only a metal atom that is added, bare or in a complex, may bond to spectators, and not if one of its ligands is their like. Any other bond to one counts as another species, and so as another step. Whether such a layer would form, or last at a process's temperature, isn't tested here. Each reactant and product is at its lowest found, in a cell of its own with the whole layer. But MoH2(EtCp)2* was sought by landing the free molecule, so a lower form may lie behind a barrier. A path may pass through such a form, and the values still count from the given one.", "the_layer_alone_in_rev-vdW-DF2": {"copies_by_their_bonds": {"H to 3 Mo": 16}}, "search": "The learned potential PET-MAD began 18 scans and 40 guesses with the bonds half made, tried tops in 64 further arrangements of the spectators, and refined the lowest. DFT tried 3 of its lowest paths, and a lower one may exist. Moves between sites, of the spectators too, are taken to be faster than the step.", "known_errors": ["Against 15 barriers of small molecules on Ru, Rh, Ir and NiAl, derived from measurements (three are those of functionals that match molecular beams, one of them RPBE), the mean absolute error was 0.41 eV (46% of the mean size) in rev-vdW-DF2, 0.50 (55%) in r²SCAN+rVV10, 0.35 (39%) in optB88-vdW and 0.16 (18%) in RPBE. On average rev-vdW-DF2 put the 7 from the gas 0.56 eV (77%) too low, the 5 splittings on the surface 0.29 eV (31%) too low and the 3 recombinations 0.28 eV (22%) too high. In rev-vdW-DF2, 29 differences between them of over 0.2 eV (0.87 on average) were 58% off, and 86% had the right sign. So rev-vdW-DF2 missed our pass mark (0.2 eV and 25%, with differences under 50% off and 85% right in sign). RPBE met it. Trends between faces are barely tested. No measured case had a halogen, a precursor or a large ligand, or was on Mo or a silicide.", "In all 26 whole reactions that were checked against tabulated enthalpies (of metal halides, carbonyls and RuO₄), all four methods put the way from the gaseous precursor to the film too far uphill, by a mean 1.6 to 1.9 eV a molecule (47% to 57% of the mean size). Their spread doesn't show this error, and how it's shared among the steps is unknown.", "That check is of clean faces. Among spectators only two values were checked, water's binding among O on Ru and CO's barrier to burning among O on Rh (with 0.44 of a layer, against the measured 0.5), and the mean absolute error was 0.18 eV (20% of the mean size) in rev-vdW-DF2, 0.33 (37%) in r²SCAN+rVV10, 0.18 (21%) in optB88-vdW and 0.27 (30%) in RPBE. These are too few for a pass.", "A lower arrangement may exist. A fragment that is no step's reactant has seldom had such a start.", "Of 161 random states and tops on covered faces, a search twice as long from another seed found one lower by over 0.1 eV for 29 (18%), by 1.12 eV at most, and only a higher one for 25. It found one for 1 of the 2 that had none.", "In 14 random cases with no spin in the narrower cells, VASP's r²SCAN+rVV10 gave the saddles' heights over their two ends within 0.008 eV of this program's on average (1.0% of their mean size), and 0.04 eV at worst."], "outcome": "The top is a saddle that was converged on DFT's forces, with a negative curvature along its mode. DFT relaxations from its two sides gave the structures before and after it. Those could stop at 0.05 eV/Å, so either may be a shelf and no true minimum.", "top_above_the_reactants_eV": {"covered": {"rev-vdW-DF2": 0.24, "r²SCAN+rVV10": 0.27, "optB88-vdW": 0.28, "RPBE": 0.29, "range": "0.05 eV, 19% of their mean size (0.04 eV without RPBE)"}, "clean": {"rev-vdW-DF2": 0.16, "r²SCAN+rVV10": 0.18, "optB88-vdW": 0.16, "RPBE": 0.21}}, "top_above_the_free_molecule_eV": {"covered": {"rev-vdW-DF2": -4.14, "r²SCAN+rVV10": -4.6, "optB88-vdW": -3.94, "RPBE": -1.4, "range": "3.20 eV, 91% of their mean size (0.66 eV without RPBE)", "signs": "agree"}, "clean": {"rev-vdW-DF2": -4.62, "r²SCAN+rVV10": -5.05, "optB88-vdW": -4.43, "RPBE": -1.96}}, "rise_of_the_top_from_the_clean_face_eV": {"rev-vdW-DF2": 0.47, "r²SCAN+rVV10": 0.45, "optB88-vdW": 0.48, "RPBE": 0.56, "range": "0.11 eV, 22% of their mean size (0.03 eV without RPBE)", "signs": "agree"}, "entrance": "PET-MAD pressed the molecule through the layer onto the slab and lifted it off in several ways, and DFT relaxed only the highest point of the lowest one or two, with the height of its centre held and springs that keep its bonds from stretching far, which can raise it. A point whose layer then moved by over 0.8 Å is passed over, so the easiest way in may be lower. It lay 2.0 Å from the slab, and at -0.92 eV against the free molecule in rev-vdW-DF2. So no clear barrier over the gas was seen, but the potential may hide one further in.", "rates": {"about": "By transition-state theory, at kT/h over the highest in free energy of the top and the two sides, with no tunnelling, diffusion or count of equivalent paths. Where two fragments meet, a constant is per site, and is to be multiplied by both coverages. The adsorbate's atoms vibrate harmonically on a rigid slab, with imaginary modes and those under 50 cm⁻¹ raised to that, which understates the entropy of what is loosely bound. They leave out the layer's own vibrations and the entropy of its arrangements. The products apart have no energy here, so no rise to them is counted.", "°C": [200, 300, 400], "forward": {"rev-vdW-DF2_zero_point_change_to_the_top_eV": -0.07, "rev-vdW-DF2_prefactor_over_the_top_at_300_°C_per_s": "4.7e+12", "log10_rate_constant_per_s": {"rev-vdW-DF2": [10.7, 11.1, 11.4], "r²SCAN+rVV10": [10.5, 10.9, 11.2], "optB88-vdW": [10.3, 10.8, 11.1], "RPBE": [10.2, 10.7, 11.0], "range": [0.5, 0.4, 0.4], "range_without_RPBE": [0.4, 0.3, 0.3]}}, "from_the_gas": {"about": "Of an ideal gas that is trapped at every collision, and then either leaves or takes this step, on 15 sites a nm². It assumes a free way to where the path begins, which may be a ready hole in the layer, so the real chance may be orders of magnitude lower.", "collisions_per_site_and_s_at_10_Pa": [4800.0, 4400.0, 4000.0], "log10_chance_per_collision_if_the_way_in_is_free": {"rev-vdW-DF2": [0.0, 0.0, 0.0], "r²SCAN+rVV10": [0.0, 0.0, 0.0], "optB88-vdW": [0.0, 0.0, 0.0], "RPBE": [0.0, 0.0, 0.0], "range": [0.0, 0.0, 0.0], "range_without_RPBE": [0.0, 0.0, 0.0]}}}, "in_rev-vdW-DF2": {"apart": {"MoH2(EtCp)2*": "Mo to 4 Mo; C to 1 Mo (×2); C to 2 Mo (×2); C to 3 Mo; H to 1 Mo (×2)", "H*": "H to 3 Mo"}, "along_the_path": {"before": {"eV_against_the_top_on_the_structures_mesh": -0.22, "parting_Mo1–H34_Å": 1.82, "bonded": "Mo to 4 Mo; C to 1 Mo (×2); C to 2 Mo (×2); C to 3 Mo; H to 1 Mo (×2)"}, "top": {"eV_against_the_top_on_the_structures_mesh": 0.0, "parting_Mo1–H34_Å": 2.48, "bonded": "Mo to 4 Mo; C to 1 Mo (×2); C to 2 Mo (×2); C to 3 Mo; H to 2 Mo; H to 1 Mo"}, "after": {"eV_against_the_top_on_the_structures_mesh": -0.08, "parting_Mo1–H34_Å": 3.29, "bonded": "Mo to 4 Mo; C to 1 Mo (×2); C to 2 Mo (×2); C to 3 Mo; H to 3 Mo; H to 1 Mo"}}, "at_the_top": {"bonds_to_the_slab_Å": {"Mo1–Mo(s)": [2.64, 2.69, 2.75, 3.17], "C9–Mo(s)": [2.18], "C10–Mo(s)": [2.36, 2.65], "C12–Mo(s)": [2.19], "C14–Mo(s)": [2.33, 2.4], "C16–Mo(s)": [2.4, 2.55, 2.62], "H34–Mo(s)": [1.84, 1.98], "H35–Mo(s)": [1.91]}, "own_bonds_Å": {"C2–C6": 1.54, "C6–C9": 1.51, "C9–C10": 1.46, "Mo1–C12": 2.4, "C10–C12": 1.5, "Mo1–H13": 2.1, "C12–C14": 1.5, "C9–C16": 1.48, "C14–C16": 1.51, "C18–C22": 1.53, "Mo1–C25": 2.33, "C22–C25": 1.5, "Mo1–C26": 2.33, "C25–C26": 1.43, "Mo1–C28": 2.36, "C26–C28": 1.43, "Mo1–C30": 2.36, "C28–C30": 1.43, "Mo1–C32": 2.32, "C25–C32": 1.44, "C30–C32": 1.42, "Mo1–H35": 1.88}, "bader_charge_e": -1.56, "bader_charges_e": {"Mo1": 0.75, "C2": 0.03, "C6": 0.06, "C9": -0.16, "C10": -0.26, "C12": -0.32, "C14": -0.3, "C16": -0.33, "C18": 0.03, "C22": 0.07, "C25": -0.12, "C26": -0.13, "C28": -0.17, "C30": -0.12, "C32": -0.15}, "work_function_eV": {"the_layer_alone": 4.84, "with_it": 3.83}, "wavenumbers_cm-1": "129i 50 58 61 72 77 84 105 114 121 145 181 212 216 223 232 253 267 305 321 327 332 360 370 399 415 428 489 558 572 579 613 621 691 744 762 764 774 780 802 804 815 826 840 862 882 883 885 911 928 952 963 988 1005 1014 1027 1027 1034 1044 1057 1084 1095 1132 1162 1185 1190 1210 1214 1244 1275 1284 1290 1298 1319 1343 1353 1358 1365 1380 1419 1426 1441 1442 1447 1448 1453 1456 2665 2907 2912 2933 2937 2938 2946 2953 2988 2991 2998 3005 3006 3007 3018 3114 3139 3142", "to_the_nearest_spectators_Å": ["H29–H(l) 2.33", "H15–H(l) 2.41", "H8–H(l) 2.45"], "structure_Å": "Mo1 0.00 0.00 2.05; C2 3.21 -4.53 4.58; H3 3.39 -5.37 5.26; H4 2.29 -4.01 4.91; H5 4.04 -3.82 4.69; C6 3.07 -5.01 3.13; H7 2.26 -5.75 3.05; H8 4.00 -5.52 2.82; C9 2.79 -3.86 2.19; C10 1.48 -3.21 2.09; H11 0.62 -3.68 2.58; C12 1.67 -1.72 2.16; H13 1.29 -1.27 3.12; C14 3.14 -1.46 1.95; H15 3.58 -0.68 2.58; C16 3.79 -2.82 1.86; H17 4.80 -2.97 2.28; C18 2.49 1.75 4.51; H19 2.78 1.46 3.49; H20 2.14 2.79 4.46; H21 3.38 1.72 5.14; C22 1.40 0.82 5.06; H23 1.80 -0.20 5.16; H24 1.14 1.14 6.08; C25 0.14 0.78 4.24; C26 -0.40 1.83 3.44; H27 0.07 2.80 3.25; C28 -1.66 1.42 2.93; H29 -2.37 2.07 2.39; C30 -1.93 0.10 3.41; H31 -2.81 -0.49 3.19; C32 -0.82 -0.29 4.21; H33 -0.71 -1.25 4.72; H34 -0.79 -2.25 1.37; H35 1.62 0.76 1.49; Mo(s) -1.17 -1.11 -0.03; Mo(s) -1.92 1.48 0.00; Mo(s) 1.68 -0.97 0.10; Mo(s) 0.74 1.60 0.01; Mo(s) 2.53 -3.73 0.04; Mo(s) -0.16 -3.57 0.04; Mo(s) 4.33 -1.07 -0.01; Mo(s) 5.25 -3.59 -0.08; H(l) -3.45 0.53 1.02; H(l) 4.78 0.66 0.98; H(l) 4.71 -7.07 1.06"}}, "doubts": ["Some of these results are doubtful; see the notes after them."], "notes_on_the_results": {"doubts": ["MoH2(EtCp)2* has a ring that lies on the surface, and holds its Mo by only one carbon, so it's well on the way to splitting.", "MoH2(EtCp)2* on the clean face has a ring that lies on the slab, and holds its Mo by only one carbon, so it's well on the way to splitting.", "On PET-MAD 36 of 112 starts of MoH2(EtCp)2* on the clean face broke up, so it may split as it lands. Its state is only the lowest that stayed whole."]}, "run_times": ["a search for a fragment's layers with the learned potential PET-MAD (142 atoms): 2,122 s on 16 vCPUs (AMD EPYC).", "anneals by molecular dynamics, and relaxations with a learned potential, and not DFT (116 atoms): 119 s on one shared H100.", "relaxations with a learned potential, and not DFT (116 atoms): 2 s on one shared H100.", "rev-vdW-DF2 relaxation of a slab in our DFT code, 4 runs (116 atoms): 77 to 88 s each on 16 vCPUs (AMD EPYC).", "rev-vdW-DF2 single point on a slab in our DFT code, with a search for lower electronic states, 3 runs (116 to 151 atoms): 43 to 572 s each on 16 vCPUs (AMD EPYC).", "a search for a fragment's poses with the learned potential PET-MAD (135 atoms): 2,221 s on 16 vCPUs (Intel Xeon).", "a search for a step's saddles with the learned potential PET-MAD, 2 runs (135 to 151 atoms): 1,314 to 2,612 s each on 16 vCPUs (AMD EPYC, Intel Xeon).", "a search for a fragment's poses among spectators with the learned potential PET-MAD (151 atoms): 2,245 s on 16 vCPUs (Intel Xeon).", "rev-vdW-DF2 search for a saddle and its ends in our DFT code, with the learned potential PET-MAD choosing the steps (151 atoms): 3,096 s on 16 vCPUs (Intel Xeon).", "a run of our DFT code that needed more memory (116 atoms): 374 s on 16 vCPUs (AMD EPYC).", "rev-vdW-DF2 single point on a slab in our DFT code, with a search for lower electronic states (116 atoms): 253 s on 32 vCPUs (AMD EPYC).", "r²SCAN+rVV10 single point on a slab in our DFT code, with a search for lower electronic states, 2 runs (116 to 151 atoms): 295 to 390 s each on 16 vCPUs (AMD EPYC).", "optB88-vdW single point on a slab in our DFT code, with a search for lower electronic states, 2 runs (116 to 151 atoms): 85 to 359 s each on 16 vCPUs (AMD EPYC, Intel Xeon).", "RPBE single point on a slab in our DFT code, with a search for lower electronic states, 2 runs (116 to 151 atoms): 61 to 93 s each on 16 vCPUs (AMD EPYC).", "rev-vdW-DF2 force constants of an adsorbate by finite differences in our DFT code, 6 runs (151 atoms): 1,072 to 3,632 s each on 16 vCPUs (AMD EPYC, Intel Xeon)."]}